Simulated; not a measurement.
{"subject": "A step of wet etching: the Si–N bond of Si(NHSiH₃)₂F–NHSiH₃, attacked in water by water, helped by acetic acid, with 3 further water molecules", "context": "The cluster is a free molecule that stands for one site of silicon nitride, with no lattice to hold it. The etchant is met in etchants and developers with acetic acid. Clusters and etchants are crossed systematically, so this needn't be a workable etch, and one step's rate isn't a film's etch rate.", "cluster_smiles": "F[Si:1](N[SiH3])(N[SiH3])[NH:2][SiH3]", "etchant_smiles": "[OH2:3].CC(O)=O", "numbered_atoms": "1 is the centre, 2 leaves it, and 3 or an atom like it attacks. Protons on N, O, S and halogens are free to move, so the names are of the starting forms.", "total_charge": 0, "method": {"search": "A learned potential (OrbMol-v2), with a correction for the solvent that we fitted to DFT, searched at random for the complexes, intermediates and saddles, with protons passing directly or by way of the other molecules. It kept only paths on which the named etchant breaks the named bond, though a water may bind the centre too, and which leave the cluster's other bonds whole. So an attack by another of the molecules, on another bond or on a capping group may be faster. Most of that search ran on a quicker network that we taught to copy the potential, which then refined the lowest. All structures are closed shells, so no path by way of radicals, or of the solid's own electrons and holes, was searched.", "structures_and_vibrations": "B3LYP-D4 in PySCF, in a C-PCM continuum of water with SMD's radii (but at least 2 Å for metals), then converged the lowest candidates, followed each saddle downhill to both its ends by relaxations in short steps, and gave the vibrations, by differences of its forces. Its basis is def2-SVP on H to F, and def2-TZVP on heavier atoms without the main groups' f functions, with diffuse functions on N, chalcogens and halogens. Every structure, vibration and energy here is from DFT or beyond. ", "energies": "Final energies are single points by PySCF, in the def2-TZVPD basis with density fitting, in SMD's continuum of water at 25 °C, with SMD18's radii for Br and I and at least 2 Å for each metal. Elements past Kr have def2's scalar-relativistic core potentials, and there is no other relativity, no spin–orbit coupling and no counterpoise correction. The second continuum is C-PCM, with 1.2 times the van der Waals radii (1.32 Å for H, and at least 2.4 Å for metals) and no surface tensions. The values in a vacuum are on the same structures. There most ions with two or more negative charges don't bind their last electrons, which only the basis holds in. CCSD(T) is a composite estimate of its basis limit in a vacuum, with ωB97M-V's solvation energy added: Hartree–Fock in quadruple zeta, MP2's correlation extrapolated from triple and quadruple zeta (both by PySCF), and Psi4's DLPNO-CCSD(T) less its local MP2 in triple zeta, with its normal cut-offs, but for a tight one on pairs and looser ones on triples. The bases are jun-cc-pV(n+d)Z for H, B to F and Al to Cl, cc-pwCVnZ for the d block, and aug-cc-pwCVnZ less its highest diffuse shell for the heavier p block, with core potentials from Cu on. The d block's outer cores and the heavier p block's d shells are correlated, and other cores are frozen. On 14 small reactions of ours, the local approximation was 0.014 eV (0.6% of their mean size) from canonical CCSD(T) on average, and at most 0.04 eV (3%), and bound every complex a little too weakly.", "charges_and_bond_orders": "Charges, Wiberg's bond orders (both in intrinsic atomic orbitals) and frontier levels are ωB97M-V's in SMD. Atoms are numbered by their lines in that point's own structure, and angles are in degrees.", "free_energies": "A free energy adds to each method's energy the zero-point and thermal terms of a rigid rotor and harmonic oscillator, with Grimme's free-rotor entropy for soft modes, at 1 mol/L. Each state is the lowest arrangement that was found for it, with no symmetry number or entropy of conformers, so values are for one bond. Changes of conformer and of hydrogen bonds, the moves of protons away from an intermediate's centre or within the reactants' and products' complexes, and a metal's uptake of water are all taken to be fast.", "barriers_and_rates": "The barrier is the largest rise in free energy along the path, from the separate reactants, their complex, or any intermediate that is reached before that rise's top. B3LYP-D4, with estimated thermal terms, judges which minima off the path are so reached. But where such a minimum seemed deep enough to raise the barrier, and its way in lay within about 30 kJ/mol of that top, ωB97M-V at 25 °C settles it for all methods. Every method's barrier is along the path that is lowest by ωB97M-V, which needn't be its own lowest. Rates are Eyring's, with no tunnelling or recrossing. The continuum is that of pure water at 25 °C at every temperature, which is a rough stand-in for a hot or concentrated bath, and its own entropy is counted in the energy. Bringing molecules together costs a gas's entropy here, so a barrier from the separate reactants probably grows too fast with temperature, by roughly 15 kJ/mol in 100 K, and these rates give no reliable activation energy."}, "known_errors": "These calculations missed their check against measurements, in every method. On 31 measured rates of molecules in water, ωB97M-V's barriers are 13 kJ/mol (17%) off on average, which is over a hundredfold in rate. It orders 49 of 53 clearly different pairs of molecules' rates rightly, but its differences are about as far off as the measured ones are large. Against 19 etch rates of Si, Ge and their compounds, each taken as one site's barrier, it's 27 kJ/mol (30%) off, and orders only 16 of 21 clear pairs rightly, so it doesn't predict selectivities. Its 22 activation energies are 30 kJ/mol (51%) too low on average. No molecule tested an oxidation, fluoride's attack on Si, or any bond of Si or Ge but Si–O, and nothing tested HfO₂, ZrO₂, a low-k film or any III–V compound but AlN. For Si–N bonds, ωB97M-V's barriers are 38 kJ/mol (40%) too low on average against six etch rates of silicon nitride, and they wrongly make it faster than silica in dilute HF. Water's own path also runs in such a bath, so a barrier above water's doesn't mean that this etchant slows the step. In our own tests, three new searches in place of the one, with an earlier and less thorough way of following them up, moved 102 barriers by 4 kJ/mol (6%) on average, 13 of them by over 10, and by at most 26. Converging and vibrating the structures again in a triple-zeta basis on every atom moved 21 smaller cases' barriers by 1.2 kJ/mol (1.4%) on average, and by at most 4. The forces leave out the grid's response. Adding it, on a finer grid, moved 34 structures' free energies by 0.3 kJ/mol on average (0.4% of a typical barrier), and by at most 3.", "separate_reactants": {"about": "The zero of every level is the cluster alone at 1 mol/L, and the etchant together with its waters at 1 mol/L, each in the continuum. The etchant's waters are arranged as in a further search, for forms with fewer hydrogen bonds, whose softer vibrations lower the free energy. ", "cluster": {"centre": "Si2", "centre's_charge": 1.86, "centre's_neighbours": [{"atoms": "Si2–N7", "group": "NH(Si), which leaves", "length_ang": 1.703, "bond_order": 0.79, "charge": -1.2, "hydrogen_bonds_accepted": 0}, {"atoms": "Si2–F1", "group": "F", "length_ang": 1.627, "bond_order": 0.61, "charge": -0.59, "hydrogen_bonds_accepted": 0, "angle_from_the_leaving_atom": 109}, {"atoms": "Si2–N3", "group": "NH(Si)", "length_ang": 1.703, "bond_order": 0.79, "charge": -1.2, "hydrogen_bonds_accepted": 0, "angle_from_the_leaving_atom": 111}, {"atoms": "Si2–N5", "group": "NH(Si)", "length_ang": 1.704, "bond_order": 0.79, "charge": -1.2, "hydrogen_bonds_accepted": 0, "angle_from_the_leaving_atom": 110}], "highest_filled_eV": -10.02, "lowest_empty_eV": 0.86}, "etchant_with_its_waters": {"molecules": "C₂H₄O₂ + 4 H₂O", "highest_filled_eV": -10.804, "imaginary_modes_counted_as_real_per_cm": ["11i"]}}, "mechanism": "associative: the centre takes a new group, and the bond breaks afterwards", "lowest_path_found": [{"point": "the reactants' complex", "molecules": "Si₄H₁₂N₃F + C₂H₄O₂ + 4 H₂O", "free_energy_at_25_C_kJ_per_mol": {"ωB97M-V": 27.9, "PBE0-D3(BJ)": 24.0, "r²SCAN-D4": 24.1, "LC-ωPBE-D3(BJ)": 29.3, "ωB97M-V in C-PCM": 32.8}, "energy_without_thermal_terms_by_ωB97M-V_kJ_per_mol": -41.6, "centre": "Si2", "centre's_charge": 1.85, "centre's_neighbours": [{"atoms": "Si2–N7", "group": "NH(Si), which leaves", "length_ang": 1.717, "bond_order": 0.76, "charge": -1.19, "hydrogen_bonds_accepted": 1}, {"atoms": "Si2–F1", "group": "F", "length_ang": 1.625, "bond_order": 0.61, "charge": -0.58, "hydrogen_bonds_accepted": 0, "angle_from_the_leaving_atom": 107}, {"atoms": "Si2–N3", "group": "NH(Si)", "length_ang": 1.704, "bond_order": 0.8, "charge": -1.19, "hydrogen_bonds_accepted": 0, "angle_from_the_leaving_atom": 113}, {"atoms": "Si2–N5", "group": "NH(Si)", "length_ang": 1.697, "bond_order": 0.8, "charge": -1.2, "hydrogen_bonds_accepted": 0, "angle_from_the_leaving_atom": 110}], "imaginary_modes_counted_as_real_per_cm": ["10i"]}, {"point": "saddle 1", "what": "Between the two ends of its descents, Si2–O15 forms.", "unstable_mode_per_cm": "37i", "that_mode_mostly_changes": ["Si2–O15"], "free_energy_at_25_C_kJ_per_mol": {"ωB97M-V": 46.8, "PBE0-D3(BJ)": 51.4, "r²SCAN-D4": 43.6, "LC-ωPBE-D3(BJ)": 52.4, "ωB97M-V in C-PCM": 57.9}, "energy_without_thermal_terms_by_ωB97M-V_kJ_per_mol": -26.7, "centre": "Si2", "centre's_charge": 1.83, "centre's_neighbours": [{"atoms": "Si2–N7", "group": "NH(Si), which leaves", "length_ang": 1.732, "bond_order": 0.73, "charge": -1.16, "hydrogen_bonds_accepted": 1}, {"atoms": "Si2–F1", "group": "F", "length_ang": 1.648, "bond_order": 0.56, "charge": -0.59, "hydrogen_bonds_accepted": 0, "angle_from_the_leaving_atom": 100}, {"atoms": "Si2–N3", "group": "NH(Si)", "length_ang": 1.71, "bond_order": 0.78, "charge": -1.19, "hydrogen_bonds_accepted": 0, "angle_from_the_leaving_atom": 117}, {"atoms": "Si2–N5", "group": "NH(Si)", "length_ang": 1.707, "bond_order": 0.79, "charge": -1.19, "hydrogen_bonds_accepted": 0, "angle_from_the_leaving_atom": 116}, {"atoms": "Si2–O15", "group": "OH₂", "length_ang": 2.69, "bond_order": 0.1, "charge": -0.79, "hydrogen_bonds_accepted": 0, "angle_from_the_leaving_atom": 81}]}, {"point": "intermediate 1", "what": "an adduct", "molecules": "Si₄H₁₄N₃OF + C₂H₄O₂ + 3 H₂O", "free_energy_at_25_C_kJ_per_mol": {"ωB97M-V": 42.0, "PBE0-D3(BJ)": 41.8, "r²SCAN-D4": 33.1, "LC-ωPBE-D3(BJ)": 42.5, "ωB97M-V in C-PCM": 49.4}, "energy_without_thermal_terms_by_ωB97M-V_kJ_per_mol": -47.4, "centre": "Si2", "centre's_charge": 1.77, "centre's_neighbours": [{"atoms": "Si2–N7", "group": "NH(Si), which leaves", "length_ang": 1.749, "bond_order": 0.72, "charge": -1.16, "hydrogen_bonds_accepted": 1}, {"atoms": "Si2–F1", "group": "F", "length_ang": 1.726, "bond_order": 0.45, "charge": -0.61, "hydrogen_bonds_accepted": 0, "angle_from_the_leaving_atom": 90}, {"atoms": "Si2–N3", "group": "NH(Si)", "length_ang": 1.766, "bond_order": 0.69, "charge": -1.15, "hydrogen_bonds_accepted": 1, "angle_from_the_leaving_atom": 117}, {"atoms": "Si2–N5", "group": "NH(Si)", "length_ang": 1.724, "bond_order": 0.78, "charge": -1.18, "hydrogen_bonds_accepted": 0, "angle_from_the_leaving_atom": 121}, {"atoms": "Si2–O16", "group": "OH₂", "length_ang": 1.93, "bond_order": 0.39, "charge": -0.71, "hydrogen_bonds_accepted": 0, "angle_from_the_leaving_atom": 90}]}, {"point": "saddle 2", "what": "Between the two ends of its descents, H34 moves from O12 to N7.", "unstable_mode_per_cm": "846i", "that_mode_mostly_changes": ["N7–H34", "O12–H34"], "free_energy_at_25_C_kJ_per_mol": {"ωB97M-V": 47.2, "PBE0-D3(BJ)": 44.2, "r²SCAN-D4": 33.7, "LC-ωPBE-D3(BJ)": 46.6, "ωB97M-V in C-PCM": 53.3}, "energy_without_thermal_terms_by_ωB97M-V_kJ_per_mol": -26.9, "centre": "Si2", "centre's_charge": 1.78, "centre's_neighbours": [{"atoms": "Si2–N7", "group": "NH(Si), which leaves", "length_ang": 1.803, "bond_order": 0.62, "charge": -1.08, "hydrogen_bonds_accepted": 1}, {"atoms": "Si2–F1", "group": "F", "length_ang": 1.731, "bond_order": 0.45, "charge": -0.61, "hydrogen_bonds_accepted": 0, "angle_from_the_leaving_atom": 91}, {"atoms": "Si2–N3", "group": "NH(Si)", "length_ang": 1.725, "bond_order": 0.78, "charge": -1.18, "hydrogen_bonds_accepted": 0, "angle_from_the_leaving_atom": 115}, {"atoms": "Si2–N5", "group": "NH(Si)", "length_ang": 1.724, "bond_order": 0.78, "charge": -1.18, "hydrogen_bonds_accepted": 0, "angle_from_the_leaving_atom": 118}, {"atoms": "Si2–O16", "group": "OH₂", "length_ang": 1.908, "bond_order": 0.41, "charge": -0.72, "hydrogen_bonds_accepted": 0, "angle_from_the_leaving_atom": 89}], "other_changing_bonds": [{"atoms": "N7–H34", "length_ang": 1.374, "bond_order": 0.35}, {"atoms": "O12–H34", "length_ang": 1.162, "bond_order": 0.48}]}, {"point": "intermediate 2", "what": "an adduct", "molecules": "Si₄H₁₅N₃OF⁺ + C₂H₃O₂⁻ + 3 H₂O", "free_energy_at_25_C_kJ_per_mol": {"ωB97M-V": 36.0, "PBE0-D3(BJ)": 32.8, "r²SCAN-D4": 25.1, "LC-ωPBE-D3(BJ)": 35.1, "ωB97M-V in C-PCM": 40.3}, "energy_without_thermal_terms_by_ωB97M-V_kJ_per_mol": -47.1, "note": "It's the same molecule as intermediate 4, but for its conformer and any protons away from the centre, with a like group named as the one that leaves. So no saddle need be crossed between them.", "centre": "Si2", "centre's_charge": 1.79, "centre's_neighbours": [{"atoms": "Si2–N7", "group": "NH₂(Si), which leaves", "length_ang": 1.859, "bond_order": 0.53, "charge": -0.97, "hydrogen_bonds_accepted": 0}, {"atoms": "Si2–F1", "group": "F", "length_ang": 1.733, "bond_order": 0.45, "charge": -0.61, "hydrogen_bonds_accepted": 0, "angle_from_the_leaving_atom": 89}, {"atoms": "Si2–N3", "group": "NH(Si)", "length_ang": 1.718, "bond_order": 0.8, "charge": -1.17, "hydrogen_bonds_accepted": 0, "angle_from_the_leaving_atom": 114}, {"atoms": "Si2–N5", "group": "NH(Si)", "length_ang": 1.718, "bond_order": 0.8, "charge": -1.17, "hydrogen_bonds_accepted": 0, "angle_from_the_leaving_atom": 115}, {"atoms": "Si2–O16", "group": "OH₂", "length_ang": 1.851, "bond_order": 0.46, "charge": -0.74, "hydrogen_bonds_accepted": 0, "angle_from_the_leaving_atom": 89}]}, {"point": "saddle 3", "what": "Between the two ends of its descents, H39 moves from O16 to O13.", "unstable_mode_per_cm": "700i", "that_mode_mostly_changes": ["O13–H39", "O16–H39"], "free_energy_at_25_C_kJ_per_mol": {"ωB97M-V": 29.2, "PBE0-D3(BJ)": 26.2, "r²SCAN-D4": 17.1, "LC-ωPBE-D3(BJ)": 28.0, "ωB97M-V in C-PCM": 31.1}, "energy_without_thermal_terms_by_ωB97M-V_kJ_per_mol": -46.4, "note": "By ωB97M-V, with the thermal terms, it lies under a neighbouring minimum, and so is no barrier from that side.", "centre": "Si2", "centre's_charge": 1.79, "centre's_neighbours": [{"atoms": "Si2–N7", "group": "NH₂(Si), which leaves", "length_ang": 1.871, "bond_order": 0.51, "charge": -0.96, "hydrogen_bonds_accepted": 0}, {"atoms": "Si2–F1", "group": "F", "length_ang": 1.752, "bond_order": 0.43, "charge": -0.61, "hydrogen_bonds_accepted": 0, "angle_from_the_leaving_atom": 88}, {"atoms": "Si2–N3", "group": "NH(Si)", "length_ang": 1.722, "bond_order": 0.79, "charge": -1.17, "hydrogen_bonds_accepted": 0, "angle_from_the_leaving_atom": 114}, {"atoms": "Si2–N5", "group": "NH(Si)", "length_ang": 1.723, "bond_order": 0.79, "charge": -1.17, "hydrogen_bonds_accepted": 0, "angle_from_the_leaving_atom": 115}, {"atoms": "Si2–O16", "group": "OH₂", "length_ang": 1.798, "bond_order": 0.51, "charge": -0.8, "hydrogen_bonds_accepted": 0, "angle_from_the_leaving_atom": 89}], "other_changing_bonds": [{"atoms": "O13–H39", "length_ang": 1.22, "bond_order": 0.41}, {"atoms": "O16–H39", "length_ang": 1.197, "bond_order": 0.42}]}, {"point": "intermediate 3", "what": "an adduct", "molecules": "Si₄H₁₄N₃OF + C₂H₄O₂ + 3 H₂O", "free_energy_at_25_C_kJ_per_mol": {"ωB97M-V": 16.6, "PBE0-D3(BJ)": 19.4, "r²SCAN-D4": 11.3, "LC-ωPBE-D3(BJ)": 19.3, "ωB97M-V in C-PCM": 21.8}, "energy_without_thermal_terms_by_ωB97M-V_kJ_per_mol": -66.9, "centre": "Si2", "centre's_charge": 1.78, "centre's_neighbours": [{"atoms": "Si2–N7", "group": "NH₂(Si), which leaves", "length_ang": 2.022, "bond_order": 0.41, "charge": -0.94, "hydrogen_bonds_accepted": 0}, {"atoms": "Si2–F1", "group": "F", "length_ang": 1.745, "bond_order": 0.45, "charge": -0.6, "hydrogen_bonds_accepted": 1, "angle_from_the_leaving_atom": 179}, {"atoms": "Si2–N3", "group": "NH(Si)", "length_ang": 1.728, "bond_order": 0.77, "charge": -1.17, "hydrogen_bonds_accepted": 0, "angle_from_the_leaving_atom": 91}, {"atoms": "Si2–N5", "group": "NH(Si)", "length_ang": 1.731, "bond_order": 0.76, "charge": -1.18, "hydrogen_bonds_accepted": 0, "angle_from_the_leaving_atom": 90}, {"atoms": "Si2–O16", "group": "OH", "length_ang": 1.683, "bond_order": 0.67, "charge": -0.88, "hydrogen_bonds_accepted": 1, "angle_from_the_leaving_atom": 86}]}, {"point": "saddle 4", "what": "Between the two ends of its descents, Si2–N7 breaks.", "unstable_mode_per_cm": "58i", "that_mode_mostly_changes": ["Si2–N7"], "free_energy_at_25_C_kJ_per_mol": {"ωB97M-V": 20.1, "PBE0-D3(BJ)": 25.0, "r²SCAN-D4": 15.6, "LC-ωPBE-D3(BJ)": 27.6, "ωB97M-V in C-PCM": 27.7}, "energy_without_thermal_terms_by_ωB97M-V_kJ_per_mol": -52.2, "centre": "Si2", "centre's_charge": 1.86, "centre's_neighbours": [{"atoms": "Si2–N7", "group": "NH₂(Si), which leaves", "length_ang": 2.732, "bond_order": 0.12, "charge": -1.0, "hydrogen_bonds_accepted": 0}, {"atoms": "Si2–F1", "group": "F", "length_ang": 1.654, "bond_order": 0.56, "charge": -0.6, "hydrogen_bonds_accepted": 0, "angle_from_the_leaving_atom": 178}, {"atoms": "Si2–N3", "group": "NH(Si)", "length_ang": 1.712, "bond_order": 0.77, "charge": -1.19, "hydrogen_bonds_accepted": 0, "angle_from_the_leaving_atom": 80}, {"atoms": "Si2–N5", "group": "NH(Si)", "length_ang": 1.711, "bond_order": 0.78, "charge": -1.19, "hydrogen_bonds_accepted": 0, "angle_from_the_leaving_atom": 81}, {"atoms": "Si2–O14", "group": "OH", "length_ang": 1.644, "bond_order": 0.74, "charge": -0.9, "hydrogen_bonds_accepted": 1, "angle_from_the_leaving_atom": 79}]}, {"point": "the products' complex", "molecules": "Si₃H₉N₂OF + C₂H₃O₂⁻ + SiH₆N⁺ + 3 H₂O", "free_energy_at_25_C_kJ_per_mol": {"ωB97M-V": 2.6, "PBE0-D3(BJ)": -6.2, "r²SCAN-D4": -9.0, "LC-ωPBE-D3(BJ)": -0.1, "ωB97M-V in C-PCM": 5.1}, "energy_without_thermal_terms_by_ωB97M-V_kJ_per_mol": -67.8, "centre": "Si2", "centre's_charge": 1.89, "centre's_neighbours": [{"atoms": "Si2–N7", "group": "NH₃(Si), which leaves", "length_ang": 3.744, "bond_order": 0, "charge": -0.79, "hydrogen_bonds_accepted": 0}, {"atoms": "Si2–F1", "group": "F", "length_ang": 1.622, "bond_order": 0.62, "charge": -0.58, "hydrogen_bonds_accepted": 0}, {"atoms": "Si2–N3", "group": "NH(Si)", "length_ang": 1.704, "bond_order": 0.78, "charge": -1.2, "hydrogen_bonds_accepted": 0}, {"atoms": "Si2–N5", "group": "NH(Si)", "length_ang": 1.702, "bond_order": 0.8, "charge": -1.2, "hydrogen_bonds_accepted": 0}, {"atoms": "Si2–O16", "group": "OH", "length_ang": 1.626, "bond_order": 0.77, "charge": -0.92, "hydrogen_bonds_accepted": 1}]}], "barrier": {"at_25_C_kJ_per_mol": {"ωB97M-V": 47.2, "PBE0-D3(BJ)": 51.4, "r²SCAN-D4": 43.6, "LC-ωPBE-D3(BJ)": 52.4, "ωB97M-V in C-PCM": 57.9}, "range_over_the_methods_kJ_per_mol": 14.3, "that_range_as_percent_of_ωB97M-V's_barrier": 30, "by_ωB97M-V_it_runs": "from the separate reactants to saddle 2", "its_parts_by_ωB97M-V_kJ_per_mol": {"energy_in_a_vacuum": -29.6, "the_continuum": 2.7, "zero_point_energy": 7.6, "thermal_enthalpy": -5.8, "minus_T_times_entropy": 72.4}, "the_same_rise_by_the_structures'_B3LYP-D4_kJ_per_mol": 51.7}, "rates": [{"celsius": 25, "barrier_by_ωB97M-V_kJ_per_mol": 47.2, "log10_of_the_rate_per_second_with_1_mol_per_L_of_etchant": {"ωB97M-V": 4.5, "PBE0-D3(BJ)": 3.8, "r²SCAN-D4": 5.2, "LC-ωPBE-D3(BJ)": 3.6, "ωB97M-V in C-PCM": 2.6}, "log10_of_the_dilute_rate_constant_from_the_separate_reactants_by_ωB97M-V_L_per_mol_s": 4.5}, {"celsius": 80, "barrier_by_ωB97M-V_kJ_per_mol": 60.3, "log10_of_the_rate_per_second_with_1_mol_per_L_of_etchant": {"ωB97M-V": 4.0, "PBE0-D3(BJ)": 3.5, "r²SCAN-D4": 4.7, "LC-ωPBE-D3(BJ)": 3.3, "ωB97M-V in C-PCM": 2.5}}], "another_path": {"mechanism": "associative: the centre takes a new group, and the bond breaks afterwards", "points": ["the reactants' complex", {"point": "saddle 5", "what": "Between the two ends of its descents, Si2–O16 forms.", "unstable_mode_per_cm": "39i", "that_mode_mostly_changes": ["Si2–O16"], "free_energy_at_25_C_kJ_per_mol": {"ωB97M-V": 59.4, "PBE0-D3(BJ)": 56.3, "r²SCAN-D4": 53.6, "LC-ωPBE-D3(BJ)": 58.5, "ωB97M-V in C-PCM": 68.0}, "energy_without_thermal_terms_by_ωB97M-V_kJ_per_mol": -1.7, "centre": "Si2", "centre's_charge": 1.86, "centre's_neighbours": [{"atoms": "Si2–N7", "group": "NH(Si), which leaves", "length_ang": 1.686, "bond_order": 0.85, "charge": -1.19, "hydrogen_bonds_accepted": 0}, {"atoms": "Si2–F1", "group": "F", "length_ang": 1.622, "bond_order": 0.61, "charge": -0.58, "hydrogen_bonds_accepted": 0, "angle_from_the_leaving_atom": 108}, {"atoms": "Si2–N3", "group": "NH₂(Si)", "length_ang": 1.805, "bond_order": 0.59, "charge": -0.99, "hydrogen_bonds_accepted": 0, "angle_from_the_leaving_atom": 111}, {"atoms": "Si2–N5", "group": "NH(Si)", "length_ang": 1.686, "bond_order": 0.84, "charge": -1.19, "hydrogen_bonds_accepted": 0, "angle_from_the_leaving_atom": 120}, {"atoms": "Si2–O16", "group": "OH₂", "length_ang": 2.995, "bond_order": 0.05, "charge": -0.82, "hydrogen_bonds_accepted": 0, "angle_from_the_leaving_atom": 78}], "other_imaginary_modes_counted_as_real_per_cm": ["35i"]}, {"point": "intermediate 4", "what": "an adduct", "molecules": "Si₄H₁₅N₃OF⁺ + C₂H₃O₂⁻ + 3 H₂O", "free_energy_at_25_C_kJ_per_mol": {"PBE0-D3(BJ)": 42.1, "r²SCAN-D4": 34.5, "LC-ωPBE-D3(BJ)": 42.9, "ωB97M-V in C-PCM": 55.8}, "energy_without_thermal_terms_by_ωB97M-V_kJ_per_mol": -41.3, "note": "It's the same molecule as intermediate 2, but for its conformer and any protons away from the centre, with a like group named as the one that leaves. So no saddle need be crossed between them.", "centre": "Si2", "centre's_charge": 1.78, "centre's_neighbours": [{"atoms": "Si2–N7", "group": "NH(Si), which leaves", "length_ang": 1.73, "bond_order": 0.78, "charge": -1.16, "hydrogen_bonds_accepted": 1}, {"atoms": "Si2–F1", "group": "F", "length_ang": 1.717, "bond_order": 0.47, "charge": -0.62, "hydrogen_bonds_accepted": 0, "angle_from_the_leaving_atom": 91}, {"atoms": "Si2–N3", "group": "NH₂(Si)", "length_ang": 1.856, "bond_order": 0.54, "charge": -0.96, "hydrogen_bonds_accepted": 0, "angle_from_the_leaving_atom": 116}, {"atoms": "Si2–N5", "group": "NH(Si)", "length_ang": 1.716, "bond_order": 0.8, "charge": -1.17, "hydrogen_bonds_accepted": 0, "angle_from_the_leaving_atom": 128}, {"atoms": "Si2–O16", "group": "OH₂", "length_ang": 1.859, "bond_order": 0.45, "charge": -0.74, "hydrogen_bonds_accepted": 0, "angle_from_the_leaving_atom": 92}]}, "intermediate 2", "saddle 3", "intermediate 3", "saddle 4", "the products' complex"], "barrier_at_25_C_kJ_per_mol": {"ωB97M-V": 59.4, "PBE0-D3(BJ)": 56.3, "r²SCAN-D4": 53.6, "LC-ωPBE-D3(BJ)": 58.5, "ωB97M-V in C-PCM": 68.0}}, "net_reaction": {"about": "That bond's reaction with the neutral reagent, between separate molecules in the continuum with no explicit water, each at 1 mol/L but for water, which is pure. Against eight measured equilibria, ωB97M-V's net reactions are 28 kJ/mol (109%) too favourable for the four in which HF replaces a borate's OH, and 6 (47%) off on average for the rest.", "smiles": "F[Si](N[SiH3])(N[SiH3])N[SiH3] + O >> N[SiH3] + O[Si](F)(N[SiH3])N[SiH3]", "free_energy_at_25_C_kJ_per_mol": {"ωB97M-V": -34.7, "PBE0-D3(BJ)": -30.3, "r²SCAN-D4": -37.9, "LC-ωPBE-D3(BJ)": -27.7, "CCSD(T)": -34.3, "ωB97M-V in C-PCM": -39.2}, "energy_without_thermal_terms_by_ωB97M-V_kJ_per_mol": -17.3}, "other_saddles_or_held_points": {"about": "These are the structures' own B3LYP-D4 energies, with no thermal terms, above the reactants' complex. None is on the paths above.", "list": [{"between": ["intermediate 3", "an adduct"], "is_a_saddle": true, "energy_kJ_per_mol": 2.1, "changing_bonds_ang": ["N–H 1.30", "O–H 1.22"]}, {"between": ["intermediate 4", "an adduct"], "is_a_saddle": true, "energy_kJ_per_mol": 2.5, "changing_bonds_ang": ["O–H 1.24", "O–H 1.18"]}, {"between": ["the products' complex", "an adduct"], "is_a_saddle": true, "energy_kJ_per_mol": 10.9, "changing_bonds_ang": ["Si–N 2.86"]}, {"between": ["intermediate 4", "intermediate 1"], "is_a_saddle": true, "energy_kJ_per_mol": 11.4, "changing_bonds_ang": ["N–H 1.31", "O–H 1.21"]}, {"between": ["an adduct", "an adduct"], "is_a_saddle": true, "energy_kJ_per_mol": 16.0, "changing_bonds_ang": ["N–H 1.29", "O–H 1.23"]}, {"between": ["intermediate 3", "intermediate 1"], "is_a_saddle": true, "energy_kJ_per_mol": 22.1, "changing_bonds_ang": ["N–H 1.32", "O–H 1.21", "O–H 1.55", "O–H 1.02"]}, {"between": ["the reactants' complex", "intermediate 2"], "is_a_saddle": true, "energy_kJ_per_mol": 36.6, "changing_bonds_ang": ["Si–O 2.80"]}]}, "starts_in_the_search": 8980, "series": ["SiF–NHSiH₃, with F or NHSiH₃ on the centre, in which what changes is the number of NHSiH₃ groups on the centre", "Si(NHSiH₃)₂F–NHSiH₃ with each etchant"], "structures_ang": {"the separate cluster": ["F 2.335 0.497 1.567", "Si 1.005 0.212 0.675", "N 0.763 -1.472 0.594", "Si -0.725 -2.318 0.884", "N 1.253 0.856 -0.883", "Si 0.947 0.055 -2.392", "N -0.323 0.971 1.425", "Si -1.495 1.994 0.653", "H 1.566 -2.056 0.354", "H -1.124 -2.294 2.315", "H -0.524 -3.727 0.468", "H -1.836 -1.725 0.099", "H 1.613 1.810 -0.951", "H 1.922 -1.033 -2.667", "H 1.054 1.072 -3.465", "H -0.410 -0.544 -2.410", "H -0.460 0.817 2.426", "H -0.924 3.302 0.241", "H -2.584 2.236 1.629", "H -2.053 1.347 -0.560"], "the reactants' complex": ["F -0.429 -0.077 -2.732", "Si -1.099 0.854 -1.581", "N -2.094 1.986 -2.377", "Si -3.678 2.566 -1.973", "N 0.129 1.634 -0.707", "Si 0.280 3.342 -0.451", "N -1.982 -0.184 -0.537", "Si -2.117 0.044 1.194", "O 3.252 -4.100 -0.150", "C 2.134 1.177 2.660", "C 2.007 -0.111 1.901", "O 1.752 -1.161 2.649", "O 2.097 -0.166 0.672", "O 2.084 -1.981 -1.446", "O -0.512 -2.750 -0.678", "O 1.128 -3.362 1.481", "H -1.702 2.382 -3.235", "H -3.916 2.330 -0.531", "H -3.759 4.018 -2.269", "H -4.752 1.882 -2.742", "H 0.861 1.056 -0.277", "H -0.931 3.910 0.195", "H 0.494 4.087 -1.719", "H 1.449 3.559 0.433", "H -2.788 -0.654 -0.959", "H -2.355 1.461 1.558", "H -3.263 -0.780 1.647", "H -0.883 -0.409 1.872", "H 2.956 -3.337 -0.709", "H 4.124 -3.842 0.187", "H 2.761 1.886 2.107", "H 2.525 1.010 3.672", "H 1.122 1.608 2.751", "H 1.545 -2.012 2.108", "H 1.168 -2.324 -1.373", "H 2.133 -1.349 -0.697", "H -1.019 -1.908 -0.649", "H -1.116 -3.405 -1.061", "H 1.916 -3.710 0.999", "H 0.475 -3.171 0.768"], "saddle 1": ["F -1.980 0.278 -2.066", "Si -0.476 0.319 -1.393", "N 0.482 0.528 -2.794", "Si -0.048 0.751 -4.425", "N -0.618 1.634 -0.315", "Si -2.067 2.418 0.217", "N -0.447 -1.251 -0.661", "Si -1.072 -2.698 -1.411", "O 2.955 -2.239 -0.353", "C 0.976 2.464 3.347", "C 0.520 1.104 2.910", "O 1.276 0.281 2.386", "O -0.759 0.873 3.099", "O -1.698 -1.223 1.897", "O 2.008 0.391 -0.362", "O 1.418 -2.447 1.942", "H 1.489 0.560 -2.644", "H -0.914 1.949 -4.580", "H -0.822 -0.413 -4.930", "H 1.162 0.922 -5.267", "H 0.251 2.049 0.015", "H -3.050 1.435 0.737", "H -1.702 3.375 1.287", "H -2.744 3.174 -0.871", "H 0.415 -1.432 -0.145", "H -0.566 -3.853 -0.632", "H -2.554 -2.687 -1.377", "H -0.647 -2.844 -2.828", "H 2.407 -2.430 0.447", "H 2.559 -2.770 -1.060", "H 2.062 2.477 3.498", "H 0.448 2.783 4.256", "H 0.719 3.174 2.543", "H -1.072 0.008 2.655", "H -2.653 -1.081 1.804", "H -1.338 -1.189 0.973", "H 1.878 0.465 0.603", "H 2.426 -0.494 -0.471", "H 0.548 -2.862 1.842", "H 1.227 -1.500 2.128"], "intermediate 1": ["F 0.925 0.106 -2.362", "Si 0.496 -0.664 -0.878", "N -1.092 -1.106 -1.513", "Si -1.473 -1.038 -3.219", "N 1.843 -1.734 -0.980", "Si 3.108 -1.695 -2.155", "N 0.613 0.863 -0.034", "Si 0.599 2.418 -0.810", "O 3.162 0.637 1.350", "C -3.663 1.656 1.661", "C -2.826 0.604 1.005", "O -2.810 0.654 -0.306", "O -2.173 -0.227 1.649", "O -0.453 0.469 3.792", "O 1.565 -1.142 2.781", "O -0.024 -1.540 0.761", "H -1.489 -1.938 -1.070", "H -1.596 0.366 -3.672", "H -0.492 -1.742 -4.081", "H -2.790 -1.706 -3.385", "H 1.931 -2.456 -0.268", "H 2.643 -1.975 -3.539", "H 4.082 -2.754 -1.780", "H 3.831 -0.397 -2.185", "H 0.237 0.885 0.913", "H -0.502 2.590 -1.791", "H 1.880 2.704 -1.500", "H 0.415 3.428 0.265", "H 3.840 0.206 0.807", "H 2.386 0.742 0.751", "H -3.076 2.590 1.674", "H -4.579 1.843 1.085", "H -3.898 1.371 2.694", "H -2.170 -0.024 -0.725", "H -1.132 0.294 3.107", "H -0.252 1.414 3.704", "H 0.934 -0.535 3.238", "H 2.242 -0.548 2.379", "H 0.637 -1.455 1.532", "H -0.879 -1.165 1.107"], "saddle 2": ["F 0.185 1.928 1.928", "Si 0.967 0.813 0.860", "N 1.230 -0.285 2.164", "Si 0.667 -0.116 3.788", "N 2.046 2.038 0.308", "Si 2.070 3.695 0.799", "N -0.562 0.566 -0.064", "Si -2.002 1.529 0.297", "O -0.826 0.646 -3.191", "C -1.254 -4.190 0.092", "C -0.579 -2.850 0.001", "O -1.380 -1.826 0.048", "O 0.655 -2.748 -0.111", "O 1.823 0.152 -2.847", "O -2.499 -1.445 -2.580", "O 1.823 -0.431 -0.307", "H 1.758 -1.134 1.976", "H 1.078 -1.346 4.515", "H 1.251 1.048 4.504", "H -0.811 -0.001 3.885", "H 2.779 1.768 -0.345", "H 3.164 4.354 0.037", "H 0.805 4.411 0.495", "H 2.350 3.882 2.246", "H -0.385 0.607 -1.075", "H -3.030 1.135 -0.698", "H -2.495 1.192 1.648", "H -1.767 2.985 0.171", "H -1.085 1.042 -4.036", "H -1.457 -0.102 -3.041", "H -2.037 -4.261 -0.678", "H -0.530 -5.006 -0.027", "H -1.750 -4.273 1.072", "H -0.925 -0.757 0.022", "H 2.295 0.975 -3.046", "H 0.870 0.341 -3.047", "H -2.272 -1.618 -1.645", "H -3.434 -1.188 -2.564", "H 1.400 -1.348 -0.264", "H 1.862 -0.182 -1.288"], "intermediate 2": ["F 0.211 2.050 1.857", "Si 0.926 0.796 0.899", "N 1.092 -0.198 2.290", "Si 0.679 0.201 3.923", "N 2.010 1.928 0.196", "Si 2.075 3.631 0.498", "N -0.694 0.603 0.007", "Si -2.168 1.455 0.609", "O -0.696 0.890 -2.868", "C -1.137 -4.427 -0.299", "C -0.583 -3.025 -0.178", "O -1.395 -2.055 -0.264", "O 0.665 -2.876 -0.001", "O 1.822 -0.102 -2.722", "O -2.333 -1.269 -2.727", "O 1.619 -0.558 -0.156", "H 1.538 -1.105 2.169", "H 1.057 -0.972 4.755", "H 1.413 1.385 4.441", "H -0.771 0.453 4.113", "H 2.705 1.577 -0.460", "H 3.154 4.175 -0.368", "H 0.811 4.329 0.152", "H 2.406 3.969 1.906", "H -0.567 0.865 -0.994", "H -3.272 0.970 -0.250", "H -2.403 1.060 2.008", "H -1.994 2.908 0.434", "H -1.031 1.606 -3.427", "H -1.357 0.152 -2.922", "H -1.605 -4.540 -1.291", "H -0.357 -5.189 -0.173", "H -1.928 -4.575 0.452", "H -0.914 -0.431 -0.060", "H 2.487 0.568 -2.942", "H 0.946 0.323 -2.900", "H -2.073 -1.609 -1.837", "H -3.279 -1.073 -2.655", "H 1.202 -1.519 -0.074", "H 1.741 -0.372 -1.142"], "saddle 3": ["F 0.206 2.029 1.835", "Si 0.907 0.749 0.867", "N 1.023 -0.231 2.279", "Si 0.623 0.205 3.903", "N 2.010 1.891 0.197", "Si 2.090 3.585 0.532", "N -0.735 0.633 -0.023", "Si -2.177 1.517 0.604", "O -0.674 0.960 -2.896", "C -1.051 -4.460 -0.184", "C -0.576 -3.029 -0.190", "O -1.392 -2.086 -0.316", "O 0.689 -2.850 -0.038", "O 1.832 -0.095 -2.771", "O -2.304 -1.215 -2.804", "O 1.535 -0.591 -0.156", "H 1.438 -1.154 2.165", "H 0.962 -0.968 4.753", "H 1.393 1.369 4.412", "H -0.819 0.503 4.096", "H 2.702 1.542 -0.463", "H 3.185 4.135 -0.312", "H 0.842 4.311 0.183", "H 2.412 3.900 1.948", "H -0.596 0.910 -1.017", "H -3.303 1.075 -0.252", "H -2.419 1.110 1.998", "H -1.969 2.966 0.442", "H -1.003 1.679 -3.456", "H -1.333 0.222 -2.967", "H -2.093 -4.532 -0.518", "H -0.401 -5.081 -0.816", "H -0.975 -4.846 0.846", "H -0.967 -0.388 -0.107", "H 2.510 0.571 -2.963", "H 0.968 0.356 -2.937", "H -2.057 -1.577 -1.925", "H -3.253 -1.027 -2.740", "H 1.078 -1.695 -0.090", "H 1.692 -0.392 -1.120"], "intermediate 3": ["F -1.161 -0.472 1.623", "Si -0.709 -0.976 0.014", "N -1.624 -2.426 0.226", "Si -2.545 -2.867 1.621", "N -1.336 0.504 -0.631", "Si -2.276 1.692 0.202", "N -0.162 -1.548 -1.846", "Si -1.357 -1.626 -3.185", "O 1.630 2.889 1.618", "C 2.956 2.587 -2.091", "C 2.281 1.298 -1.729", "O 1.744 0.552 -2.543", "O 2.300 1.034 -0.430", "O 0.343 1.128 3.340", "O 1.895 -1.070 2.899", "O 0.935 -1.012 0.369", "H -1.626 -3.126 -0.512", "H -1.727 -3.017 2.853", "H -3.643 -1.914 1.926", "H -3.159 -4.189 1.324", "H -1.129 0.752 -1.595", "H -2.706 2.688 -0.815", "H -3.492 1.116 0.830", "H -1.531 2.422 1.259", "H 0.598 -0.890 -2.113", "H -0.755 -2.376 -4.309", "H -2.568 -2.311 -2.692", "H -1.647 -0.234 -3.585", "H 2.439 3.264 1.996", "H 1.938 2.317 0.884", "H 3.038 2.687 -3.179", "H 3.949 2.638 -1.621", "H 2.358 3.420 -1.687", "H 0.313 -2.452 -1.736", "H -0.314 0.696 2.762", "H 0.788 1.787 2.756", "H 1.573 -1.804 3.444", "H 1.397 -0.274 3.216", "H 1.780 0.190 -0.187", "H 1.212 -1.074 1.322"], "saddle 4": ["F -1.458 1.374 -1.894", "Si -0.068 1.141 -1.028", "N -0.784 0.719 0.469", "Si -2.453 0.788 0.923", "N 0.650 2.676 -1.263", "Si -0.057 4.085 -1.984", "N 2.187 0.791 0.475", "Si 2.520 1.973 1.710", "O -0.913 -1.810 -3.072", "C -0.887 -2.610 2.858", "C 0.269 -2.267 1.966", "O 1.163 -1.483 2.264", "O 0.240 -2.896 0.797", "O 0.674 -0.075 -1.849", "O -2.099 -2.814 -0.826", "O 2.105 -2.162 -0.850", "H -0.161 0.409 1.210", "H -2.525 0.545 2.384", "H -3.062 2.106 0.613", "H -3.281 -0.244 0.240", "H 1.613 2.797 -0.959", "H -1.343 4.449 -1.336", "H 0.909 5.198 -1.807", "H -0.328 3.922 -3.437", "H 2.902 0.707 -0.251", "H 1.326 2.075 2.582", "H 2.775 3.271 1.040", "H 3.695 1.653 2.567", "H -1.409 -2.186 -2.300", "H -1.588 -1.403 -3.636", "H -0.838 -2.037 3.791", "H -1.831 -2.396 2.332", "H -0.872 -3.689 3.075", "H 2.005 -0.148 0.845", "H 0.062 -0.685 -2.357", "H 1.674 -1.364 -1.247", "H -2.675 -2.129 -0.452", "H -1.342 -2.867 -0.207", "H 1.014 -2.621 0.190", "H 2.192 -2.797 -1.577"], "the products' complex": ["F 2.778 -1.591 -1.674", "Si 2.027 -1.156 -0.303", "N 1.047 -2.443 0.230", "Si -0.573 -2.448 0.861", "N 3.225 -0.797 0.851", "Si 3.295 -1.338 2.501", "N 0.493 1.615 1.693", "Si 1.822 2.805 2.054", "O -2.467 2.370 -1.238", "C -0.511 -1.718 -3.265", "C -1.493 -0.680 -2.758", "O -1.070 0.148 -1.881", "O -2.670 -0.674 -3.198", "O -4.638 0.997 -2.357", "O -1.938 2.883 1.343", "O 1.133 0.164 -0.622", "H 1.484 -3.368 0.187", "H -0.653 -3.428 1.972", "H -1.585 -2.827 -0.158", "H -0.891 -1.092 1.361", "H 3.963 -0.146 0.575", "H 3.444 -2.812 2.600", "H 2.065 -0.961 3.246", "H 4.466 -0.683 3.131", "H 0.682 1.087 0.805", "H 3.036 2.015 2.328", "H 1.945 3.633 0.841", "H 1.376 3.578 3.228", "H -2.210 2.684 0.404", "H -1.921 1.573 -1.471", "H -0.923 -2.285 -4.109", "H -0.275 -2.415 -2.446", "H 0.431 -1.233 -3.561", "H -3.366 2.084 -1.511", "H -5.187 0.498 -1.734", "H -3.922 0.363 -2.636", "H -0.451 2.086 1.575", "H 0.377 0.908 2.433", "H -2.629 2.493 1.899", "H 0.284 0.111 -1.195"], "saddle 5": ["F 2.201 0.532 -2.171", "Si 1.699 -0.235 -0.832", "N 0.026 -0.675 -1.348", "Si -0.282 -2.329 -2.035", "N 2.698 -1.589 -0.723", "Si 4.052 -2.052 -1.719", "N 1.659 0.879 0.432", "Si 0.945 2.466 0.484", "O -2.898 1.859 -1.490", "C -2.987 1.289 2.132", "C -1.992 0.286 1.589", "O -1.257 -0.356 2.390", "O -1.923 0.147 0.328", "O -1.005 0.172 5.042", "O -0.979 1.076 -3.254", "O 0.711 -1.925 1.434", "H -0.669 -0.477 -0.563", "H 0.634 -2.486 -3.182", "H -0.039 -3.329 -0.985", "H -1.694 -2.315 -2.465", "H 2.486 -2.215 0.055", "H 3.647 -2.184 -3.139", "H 4.532 -3.357 -1.210", "H 5.149 -1.055 -1.648", "H 2.045 0.536 1.315", "H 0.251 2.668 -0.808", "H 1.978 3.518 0.657", "H -0.017 2.575 1.605", "H -2.778 2.763 -1.162", "H -2.591 1.270 -0.749", "H -3.935 1.228 1.580", "H -3.163 1.147 3.206", "H -2.576 2.299 1.973", "H -0.281 0.017 -2.094", "H -1.786 -0.191 5.486", "H -1.156 -0.011 4.080", "H -0.365 1.806 -3.426", "H -1.689 1.462 -2.677", "H 1.379 -1.866 2.132", "H -0.032 -1.351 1.761"], "intermediate 4": ["F 1.134 0.499 -2.361", "Si 0.543 -0.193 -0.904", "N -1.090 -0.467 -1.743", "Si -1.417 -2.153 -2.343", "N 1.664 -1.487 -1.026", "Si 2.945 -1.651 -2.182", "N 0.735 1.311 -0.073", "Si 0.986 2.862 -0.825", "O 3.268 0.674 1.370", "C -4.288 1.198 1.727", "C -3.188 0.484 0.974", "O -3.215 0.438 -0.282", "O -2.255 -0.041 1.674", "O -0.258 1.283 3.130", "O 1.485 -0.964 2.611", "O -0.213 -0.999 0.591", "H -1.901 -0.159 -1.121", "H -0.414 -2.446 -3.382", "H -1.319 -3.062 -1.189", "H -2.784 -2.128 -2.903", "H 1.622 -2.217 -0.318", "H 2.455 -1.800 -3.575", "H 3.690 -2.885 -1.818", "H 3.895 -0.510 -2.152", "H 0.348 1.363 0.872", "H -0.011 3.165 -1.883", "H 2.341 2.979 -1.415", "H 0.850 3.878 0.250", "H 3.915 0.264 0.775", "H 2.533 0.958 0.784", "H -5.093 1.523 1.057", "H -4.693 0.540 2.511", "H -3.856 2.078 2.232", "H -1.135 0.172 -2.548", "H -1.058 0.912 2.701", "H 0.367 0.533 3.123", "H 1.813 -1.764 3.048", "H 2.276 -0.489 2.250", "H 0.424 -1.098 1.361", "H -1.100 -0.602 1.001"]}, "run_times": ["search by a learned potential (OrbMol-v2) plus a model of solvation (40 atoms): 1,345 s on 32 vCPUs (AMD EPYC).", "convergence of saddles, with the descents to their ends, by B3LYP-D4 in C-PCM water, in PySCF, 12 runs (40 atoms): 744 to 2,008 s each on 16 vCPUs (AMD EPYC, Intel Xeon).", "relaxation of the lowest candidates by B3LYP-D4 in C-PCM water, in PySCF, 9 runs (40 atoms): 81 to 1,272 s each on 16 vCPUs (AMD EPYC, Intel Xeon).", "vibrations by B3LYP-D4 in C-PCM water, in PySCF, 22 runs (40 atoms): 897 to 1,483 s each on 32 vCPUs (AMD EPYC, Intel Xeon).", "def2-TZVPD single points in PySCF, in four functionals in SMD water, and in ωB97M-V also in C-PCM and a vacuum, 14 runs (40 atoms): 1,387 to 2,177 s each on 8 vCPUs (AMD EPYC, Intel Xeon).", "search by a learned potential (OrbMol-v2) plus a model of solvation, 3 runs (16 to 20 atoms): 163 to 767 s each on 16 vCPUs (AMD EPYC, Intel Xeon).", "relaxation of the lowest candidates by B3LYP-D4 in C-PCM water, in PySCF (20 atoms): 279 s on 8 vCPUs (AMD EPYC).", "vibrations by B3LYP-D4 in C-PCM water, in PySCF, 3 runs (16 to 20 atoms): 175 to 279 s each on 16 vCPUs (AMD EPYC).", "relaxation of the lowest candidates by B3LYP-D4 in C-PCM water, in PySCF, 4 runs (3 to 20 atoms): 17 to 275 s each on 4 vCPUs (AMD EPYC, Intel Xeon).", "search by a learned potential (OrbMol-v2) plus a model of solvation, 2 runs (3 to 7 atoms): 10 to 22 s each on 4 vCPUs (AMD EPYC).", "vibrations by B3LYP-D4 in C-PCM water, in PySCF, 2 runs (3 to 7 atoms): 7 to 32 s each on 4 vCPUs (AMD EPYC).", "def2-TZVPD single points in PySCF, in four functionals in SMD water, and in ωB97M-V also in C-PCM and a vacuum, 5 runs (3 to 20 atoms): 18 to 510 s each on 4 vCPUs (AMD EPYC)."]}